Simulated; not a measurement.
{"formula": "Sr4Nb3VO12", "space_group": "Im-3m", "property": "magnetic ground state among collinear orders", "method": {"name": "r²SCAN+U (U = 1 eV on V)", "program": "dft", "known_error": "On oxides and halides with a U in our tests, it told rightly whether a magnet has a net moment or is an antiferromagnet in 158 of 184, missed measured ordered moments by 0.3 μB on average, and gave an order to 10 of 11 that really have none. Its competing phases and elements may have used any of our builds. Put on one zero, their energies agreed within 0.13 meV per atom in nine of ten, but about one magnetic run in fifty ended in another state."}, "notes": ["The moments are spins alone, and a site's is that within a sphere whose radius is about 0.4 of its atom's shortest bond."], "caution": "Some of these results are doubtful; see the notes after them.", "values": {"magnetic_order": "antiferromagnetic", "kind_of_order_is_decided_in_this_method": false, "net_moment_μB_per_formula_unit": 0.0, "site_moments_μB": {"Nb": [0.05, -0.05], "V": [1.8, -1.8]}, "list_of_orders": [{"order": "parallel spins", "energy_meV_per_magnetic_atom": 0}, {"order": "the ground state's order (spins opposed in all of the V–V pairs at 6.95 Å)", "energy_meV_per_magnetic_atom": 3.5}, {"order": "spins opposed in 1/4 of the V–V pairs at 6.95 Å", "energy_meV_per_magnetic_atom": 26}, {"order": "spins opposed in half of the V–V pairs at 6.95 Å", "energy_meV_per_magnetic_atom": 107}]}, "structure": {"cell": {"a": 8.025}, "sites": [["Sr", "8c", 0.25, 0.25, 0.25], ["Nb", "6b", 0, 0.5, 0.5], ["V", "2a", 0, 0, 0], ["O", "12d", 0.25, 0, 0.5], ["O", "12e", 0.2548, 0, 0]], "relaxed_in": "r²SCAN+U (U = 1 eV on V)", "starting_structure": "a calculated one from the Alexandria database"}, "ground_state": {"method": "r²SCAN+U", "program": "dft", "energy_above_hull_meV_per_atom": 0}, "notes_on_the_results": {"notes": ["By their coarse meshes of k-points, the list's energies can be several meV off.", "The magnetic order is undecided, since the lowest states are too close to rank with confidence. One of them has a net moment of 2.0 μB per formula unit, and the values are for another. Spins are opposed in all of the V–V pairs at 6.95 Å and in none at 8.02 Å. The spins form alternating (100) layers, 4.0 Å apart. With its spins parallel, the net moment is 2.00 μB per formula unit, which counts the spin outside the spheres too.", "This is the lowest state found from nine collinear starts. The list's distances and energies, per V, are from rougher runs with fewer k-points, on the structure relaxed from parallel spins. With the full k-points, and relaxed only where that promised a gain, this state lies 0.8 meV per V below parallel spins. Relaxing this order promised next to no gain, so its structure is the one to which the parallel start relaxed. The list leaves out the state without moments, which lies at +1390.", "The V ions lie on a symmetry axis and, by a rough count from the net moment, may have their d level partly filled. Uniform strains that split it led to no clearly lower state, but no run started from a Jahn–Teller distortion that alternates from ion to ion. So r²SCAN+U could have missed a gap that needs such a distortion, or an order of the orbitals or charges.", "The electrons with a U may settle in several states, and this is the lowest that a search found in this cell.", "The crystal comes out as a metal with its U, which suits insulators: a U favours moments, and an order of charges or orbitals that would open a gap can be missed."]}}